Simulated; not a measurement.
{"formula": "CaV2O6", "space_group": "C2/c", "property": "relaxed structure and formation energy", "method": {"name": "r²SCAN", "program": "dft", "known_error": "On oxides and halides in our tests, it missed measured formation enthalpies by 0.07 eV per atom and volumes by 1% on average. Its competing phases and elements may have used one too. Put on one zero, their energies agreed within 0.13 meV per atom in nine of ten, but about one magnetic run in fifty ended in another state."}, "notes": ["A learned potential took the relaxation's first steps, and DFT finished it. No distortion of lower symmetry was looked for, except any that an order of spins or orbitals brings, so the crystal may be unstable against one.", "The hull is built from a list of measured and predicted phases of these elements, in the same method. Most of those were relaxed by a learned potential and then loosely by DFT, which in a few left the potential's cell as it was.", "In our tests the cohesive energies of 22 transition metals missed by 0.4 eV per atom on average, and a compound carries its elements' errors in proportion.", "A label such as O1 counts that element's sites, in the structure's order.", "The formation energy is relative to fcc Ca, bcc V and O₂ molecules.", "In our tests on thirteen oxides of pentavalent V, the gap in r²SCAN was from 13% narrower than the measured one to 30% wider, and more often wider."], "values": {"formation_energy_eV_per_atom": -2.81, "energy_above_hull_meV_per_atom": 7, "cohesive_energy_eV_per_atom": 5.97, "band_gap_eV": 3.52, "gap_is_direct": false, "least_direct_gap_eV": 3.55, "density_g_per_cm3": 2.75, "volume_Å3_per_atom": 15.98, "magnetic_order": "none", "dimensions_of_bonding": 3, "is_polar": false, "nearest_neighbours_Å": {"V–O": 1.64, "Ca–O": 2.29}, "neighbours": {"Ca": "6 O (2 at 2.29, 2 at 2.35 and 2 at 2.39 Å) [CaO₆ octahedron, angles 80 to 102°]", "V": "4 O (1 at 1.64, 1 at 1.67 and 2 at 1.78 Å) [VO₄ tetrahedron]", "O1": "1 V at 1.67 Å and 2 Ca at 2.35 and 2.39 Å", "O2": "2 V at 1.78 Å (140° apart)", "O3": "1 V at 1.64 Å and 1 Ca at 2.29 Å"}, "shortest_distances_of_other_pairs_Å": {"V–V": 3.34, "Ca–V": 3.57, "Ca–Ca": 3.63}, "lowest_mixture_of_other_formulas": [{"formula": "Ca2V2O7", "space_group": "P-1", "share_of_atoms": 0.611, "formation_energy_eV_per_atom": -3.016, "structure_is_from": "the Materials Project"}, {"formula": "V2O5", "space_group": "P4/n", "share_of_atoms": 0.389, "formation_energy_eV_per_atom": -2.478, "structure_is_from": "our own calculations"}], "energy_above_that_mixture_meV_per_atom": -4}, "measured": ["Measured on Ca(VO3)2 (C2/m): formation enthalpy -2329.3 kJ/mol (single crystal, 298 K)."], "structure": {"cell": {"a": 10.572, "b": 9.799, "c": 5.902, "beta": 109.81}, "sites": [["Ca", "4e", 0, 0.1074, 0.25], ["V", "8f", 0.2011, 0.4204, 0.2384], ["O", "8f", 0.1311, 0.0672, 0.6533], ["O", "8f", 0.1397, 0.4968, 0.4537], ["O", "8f", 0.1551, 0.2601, 0.2099]], "relaxed_in": "r²SCAN", "before_relaxation": {"source": "a calculated one from the Alexandria database", "space_group": "C2/c", "cell": {"a": 10.71, "b": 10.005, "c": 6.039, "beta": 110.03}, "sites": [["Ca", "4e", 0, 0.1057, 0.25], ["V", "8f", 0.1998, 0.4212, 0.2411], ["O", "8f", 0.1309, 0.0659, 0.6494], ["O", "8f", 0.1392, 0.4995, 0.4546], ["O", "8f", 0.1522, 0.2613, 0.2158]]}}, "notes_on_the_results": {"notes": ["Through its 6 O, Ca shares edges with 2 Ca, and corners with 6 V. Through its 4 O, V shares corners with 3 Ca and 2 V (V–O–V 140°).", "The crystal lies 7 meV per atom above another structure of this formula, one from the Materials Project in space group C2/m. That structure has a formation energy of −2.817 eV per atom and 14.1 Å³ per atom, and is listed with 9 atoms in its primitive cell. On its own mesh of k-points, that structure's gap is 3.2 eV in r²SCAN.", "The V₂O₅ in the mixture lies 12 meV per atom below a measured form, which is in space group Pmmn (COD 2020756).", "No moments survive from a start with parallel spins.", "The band gap is indirect, from Γ to a point near k = (0.22, 0, 0.45). The least direct gap lies at a point near k = (0.22, 0, 0.45). Here k is in the reciprocal axes of the conventional cell."]}, "run_times": {"relaxation_and_ground_state": ["The learned potential PET-OMat, first guess at the structure, which DFT may not use (18 atoms): 8 s on 4 vCPUs (Intel Xeon).", "r²SCAN single point (18 atoms, 36 k-points, spin-polarised): 16 s on 4 vCPUs (AMD EPYC).", "r²SCAN single point (18 atoms, 144 k-points): 7 s on 16 vCPUs (AMD EPYC).", "r²SCAN relaxation (18 atoms, 36 k-points, 7 steps): 9 s on 16 vCPUs (AMD EPYC).", "r²SCAN single point with band energies (18 atoms, 36 k-points, bands at 89 k-points): 9 s on 16 vCPUs (AMD EPYC).", "r²SCAN single point with band energies (18 atoms, 36 k-points, bands at 28 k-points): 18 s on 4 vCPUs (AMD EPYC).", "Together these used 9.5 vCPU-minutes."]}}